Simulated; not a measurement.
{"formula": "SrMg3Cu", "space_group": "P2_1/m", "property": "orbital make-up of the electronic states", "method": {"name": "r²SCAN, with Löwdin's projections of the states", "program": "our DFT code", "known_error": "In our tests on 61 crystals, our DFT code and VASP agreed within 0.05 eV on a centre and 1 point on a share nine times in ten, but another choice of orbitals often changes a share by 10 to 60% of itself, and typically moves a centre by 0.1 eV, or by 0.3 for an early metal's d and 0.7 for a metal's p."}, "notes": ["Our DFT code projects the states on free atoms' orbitals, made orthogonal by Löwdin's method, and our own script averages over energy, so counts and shares are approximate.", "A shell's centre is the mean energy of the middle 80% of its filled states, over all its element's atoms, and its marks are the means around their 10% and 90% points. Its count includes its share of the bonds, so a formally empty shell has one too.", "Energies are from the Fermi level, and states are counted down to −12 eV. A shell may have gaps between its marks, so its centre is a mean and needn't be a level. Weight in a distant band can pull a mark far out, and the centre too.", "Densities of states are of both spins, and are converged to about 5%, except beside narrow peaks and in dips. Those at the Fermi level are averaged over about 0.1 eV, so beside a steep edge they take in its tail.", "The empty d shell of Sr is projected on for the shares, and not for the counts.", "The d shell of Sr is wide enough to take in part of the neighbours' states, so its weight at the Fermi level can be too high."], "caution": "Some of these results are doubtful; see the notes after them.", "values": {"filled_shells": {"Cu 3d": {"electrons_per_atom": 9.9, "centre_eV": -2.98, "lower_mark_eV": -3.3, "upper_mark_eV": -2.6}}, "states_at_the_fermi_level_per_eV_per_atom": 0.51, "mean_states_per_eV_per_atom_in_ranges_from_the_fermi_level": {"−1.5 to 0 eV": 0.44, "−0.3 to 0 eV": 0.5, "0 to 0.3 eV": 0.52, "0 to 1.5 eV": 0.49}, "shares_at_the_fermi_level_percent": {"Sr 4d": 31, "Cu 3d": 2, "the rest": 67}, "states_at_the_fermi_level_per_eV_per_atom_of_its_element": {"Sr 4d": 0.79, "Cu 3d": 0.049}}, "structure": {"cell": {"a": 5.833, "b": 6.132, "c": 7.517, "beta": 113.15}, "sites": [["Sr", "2e", 0.2003, 0.25, 0.13], ["Mg", "2e", 0.6647, 0.25, 0.6207], ["Mg", "4f", 0.2276, 0.0057, 0.7014], ["Cu", "2e", 0.6109, 0.25, 0.9652]], "relaxed_in": "r²SCAN", "starting_structure": "a calculated one from the Alexandria database"}, "ground_state": {"method": "r²SCAN", "program": "our DFT code", "energy_above_hull_meV_per_atom": 83, "magnetic_order": "none"}, "notes_on_the_results": {"notes": ["Within 1.5 eV of the Fermi level the density of states, per eV and atom and averaged over about 0.1 eV, is highest (0.54) at +0.45 eV. Within 1.5 eV of the Fermi level it is lowest (0.35) at −1.35 eV.", "The rest of the states lies in shells that aren't named, such as most elements' outer s, or in no orbital, as between the atoms. At the Fermi level it is so large that the named shells are a poor description. Most metals' empty p shells aren't projected on, so their neighbours' counts and shares take in part of that weight."]}, "run_times": {"this_property": ["Our DFT code, r²SCAN single point with density of states, 2 runs (10 atoms, 210 k-points, 1,320-point k-mesh for the density of states): 37 to 62 s each on 16 vCPUs (Intel Xeon).", "Of these, the runs added for the analysis of the shells (methods run: r²SCAN) used 9.9 vCPU-minutes.", "Of these, the runs added for the analysis of the Fermi level (methods run: r²SCAN) used 17 vCPU-minutes.", "A calculation may also rest on runs that weren't added for it."]}}